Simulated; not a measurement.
{"formula": "HfNbGeC", "space_group": "P-3m1", "property": "electric field gradients and quadrupole couplings", "method": {"name": "r²SCAN", "program": "dft", "known_error": "In our tests on 74 crystals, 83 quadrupole couplings of various elements lay typically 10% from the measured ones, and within 25% four times in five, though small ones can be far off."}, "notes": ["The gradients are for atoms at rest. Vzz is the tensor's principal value of largest size. A coupling is the size of eQVzz/h, for the isotope's tabulated quadrupole moment Q (Stone, IAEA, INDC(NDS)-0833, 2021). A site's number counts its element's sites in the structure's order.", "Spin–orbit coupling is left out, which can move the gradients at and beside Hf. In our tests it moved some heavy elements' by next to nothing, and Bi's in Bi₂Se₃ by over half."], "caution": "Some of these results are doubtful; see the notes after them.", "structure": {"cell": {"a": 3.27, "c": 13.025}, "sites": [["Hf", "2d", "1/3", "2/3", 0.0972], ["Nb", "2d", "1/3", "2/3", 0.4116], ["Ge", "2d", "1/3", "2/3", 0.7417], ["C", "1a", 0, 0, 0], ["C", "1b", 0, 0, 0.5]], "relaxed_in": "r²SCAN", "starting_structure": "a calculated one from the Open Quantum Materials Database"}, "values": {"sites": {"Hf": {"Vzz_1e21_V_per_m2": 4.61, "asymmetry": 0.0, "isotope": "177Hf", "quadrupole_coupling_size_MHz": 376, "highest_NQR_line_MHz": 80.5}, "Nb": {"Vzz_1e21_V_per_m2": -1.42, "asymmetry": 0.0, "Vzz_axis": "along c", "isotope": "93Nb", "quadrupole_coupling_size_MHz": 11.0, "highest_NQR_line_MHz": 1.83}, "Ge": {"Vzz_1e21_V_per_m2": -17.5, "asymmetry": 0.0, "isotope": "73Ge", "quadrupole_coupling_size_MHz": 83.0, "highest_NQR_line_MHz": 13.8}, "C1": {"Vzz_1e21_V_per_m2": 0.19, "asymmetry": 0.0}, "C2": {"Vzz_1e21_V_per_m2": -0.05, "asymmetry": 0.0}}}, "ground_state": {"method": "r²SCAN", "program": "dft", "energy_above_hull_meV_per_atom": 55, "magnetic_order": "none"}, "notes_on_the_results": {"notes": ["By Löwdin's projections, Nb's d orbitals hold 4.16 electrons, and dxy + dx²−y² − (dxz + dyz)/2 − dz² is −0.09, with z along the axis of Vzz. These counts move charge from anions to cations, so they compare only between sites with like neighbours, and to about 0.03 electron. A positive imbalance makes Vzz more positive, but uneven p orbitals, which aren't counted, often outweigh it.", "At Hf, Ge, C1 and C2, a coarser mesh of k-points may change the gradient by up to a quarter, or by 0.04 × 10²¹ V/m² where it is small."]}, "run_times": {"this_property": ["r²SCAN single point with electric field gradients, 2 runs (8 atoms): 10 s (1,805 k-points) and 12 s (4,375 k-points) on 16 vCPUs (AMD EPYC).", "r²SCAN single point (8 atoms, 900 k-points): 21 s on 4 vCPUs (AMD EPYC).", "Together these used 7.3 vCPU-minutes."]}}